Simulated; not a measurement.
{"formula": "KLiTe2", "space_group": "Pnma", "property": "relaxed structure and formation energy", "method": {"name": "r²SCAN+rVV10", "program": "dft", "known_error": "On compounds with a large volume per atom in our tests, it missed measured formation enthalpies by 0.06 eV per atom and volumes by 1.7% on average. Its competing phases and elements may have used any of our builds. Put on one zero, their energies agreed within 0.13 meV per atom in nine of ten, but about one magnetic run in fifty ended in another state."}, "notes": ["A learned potential took the relaxation's first steps, and DFT finished it. No distortion of lower symmetry was looked for, except any that an order of spins or orbitals brings, so the crystal may be unstable against one.", "The values with spin–orbit coupling rest on a further run, with no atom moved. All the others leave it out.", "The hull is built from a list of measured and predicted phases of these elements, in the same method. Most of those were relaxed by a learned potential and then loosely by DFT, which in a few left the potential's cell as it was.", "A label such as Te1 counts that element's sites, in the structure's order.", "The formation energy is relative to bcc K, bcc Li and trigonal Te.", "Our list of phases has no other structure of this formula, so none was compared.", "Without spin–orbit coupling, a narrow gap in r²SCAN+rVV10 of a compound of Sb, Te, Hg or Tl can be too wide as well as too narrow."], "values": {"formation_energy_eV_per_atom": -0.936, "energy_above_hull_meV_per_atom": 42, "cohesive_energy_eV_per_atom": 2.82, "band_gap_eV": 0.93, "gap_is_direct": true, "least_direct_gap_eV": 0.93, "density_g_per_cm3": 3.93, "volume_Å3_per_atom": 31.81, "magnetic_order": "none", "formation_energy_with_spin_orbit_eV_per_atom": -0.931, "band_gap_with_spin_orbit_eV": 0.88, "least_direct_gap_with_spin_orbit_eV": 0.88, "dimensions_of_bonding": 3, "is_polar": false, "nearest_neighbours_Å": {"Te–Te": 2.81, "Li–Te": 2.83, "K–Te": 3.52}, "neighbours": {"K": "8 Te at 3.52 to 3.98 Å and 2 Li at 3.80 Å", "Li": "5 Te at 2.83 to 3.06 Å", "Te1": "1 Te at 2.81 Å, 2 Li at 2.83 and 2.98 Å and 4 K at 3.52 Å", "Te2": "1 Te at 2.81 Å, 3 Li (2 at 2.87 and 1 at 3.06 Å) and 4 K (2 at 3.59, 1 at 3.70 and 1 at 3.98 Å)"}, "shortest_distances_of_other_pairs_Å": {"Li–Li": 3.65}, "lowest_mixture_of_other_formulas": [{"formula": "K2Te3", "space_group": "Pnma", "share_of_atoms": 0.625, "formation_energy_eV_per_atom": -0.858, "structure_is_from": "the Materials Project"}, {"formula": "Li2Te", "space_group": "Fm-3m", "share_of_atoms": 0.375, "formation_energy_eV_per_atom": -1.178, "structure_is_from": "the Materials Project"}], "energy_above_that_mixture_meV_per_atom": 42}, "structure": {"cell": {"a": 8.997, "b": 4.987, "c": 11.342}, "sites": [["K", "4c", 0.0845, 0.25, 0.1589], ["Li", "4c", 0.4016, 0.25, 0.9118], ["Te", "4c", 0.1564, 0.25, 0.7348], ["Te", "4c", 0.2199, 0.25, 0.4926]], "relaxed_in": "r²SCAN+rVV10", "before_relaxation": {"source": "a calculated one from the Alexandria database", "space_group": "Pnma", "cell": {"a": 9.157, "b": 5.058, "c": 11.426}, "sites": [["K", "4c", 0.0821, 0.25, 0.1577], ["Li", "4c", 0.4068, 0.25, 0.9122], ["Te", "4c", 0.161, 0.25, 0.7368], ["Te", "4c", 0.2159, 0.25, 0.4921]]}}, "notes_on_the_results": {"notes": ["Through its 5 Te, Li shares edges with 2 Li, and corners with 4 Li (Li–Te–Li 120 to 174°). That count leaves out K.", "The relaxed crystal is itself among the listed phases, one from Alexandria.", "No moments survive from a start with parallel spins.", "The band gap is direct, at a point near k = (0, 0, 0.08). Here k is in the reciprocal axes of the conventional cell."]}, "run_times": {"relaxation_and_ground_state": ["The learned potential PET-MAD, first guess at the structure, which DFT may not use (16 atoms): 18 s on 4 vCPUs (AMD EPYC).", "r²SCAN+rVV10 single point, 3 runs (16 atoms): from 30 s (90 k-points) to 39 s (24 k-points, spin-polarised) on 4 vCPUs, summing to 1.7 min.", "r²SCAN+rVV10 relaxation (16 atoms, 40 k-points, 6 steps): 49 s on 4 vCPUs (Intel Xeon 6975P-C).", "r²SCAN+rVV10 single point with band energies (16 atoms, 48 k-points, bands at 75 k-points): 14 s on 16 vCPUs (AMD EPYC).", "r²SCAN+rVV10 single point with band energies, 5 runs (16 atoms, 48 k-points): from 15 s (bands at 12 k-points) to 39 s (bands at 10 k-points) on 4 vCPUs, summing to 2.0 min.", "r²SCAN+rVV10+SOC single point with band energies (16 atoms, 45 k-points, bands at 16 k-points): 23 s on 16 vCPUs (Intel Xeon).", "Together these used 29 vCPU-minutes."]}}